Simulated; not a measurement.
{"formula": "Y5Fe2B6", "space_group": "R-3m", "property": "magnetic moments under pressure", "method": {"name": "r²SCAN, from cells of slightly less and more volume with the shape and atoms relaxed, at 0 K", "program": "dft", "known_error": "In our tests of r²SCAN on three strongly magnetic metals, the net moment's fall with pressure was within 12% of the measured one in two of them, but three times too small in YFe₂, and in 29 crystals whose d ln m/d ln V was 1 or more, another meta-GGA found no magnetic order in half, and typically differed by a factor of two in the rest."}, "notes": ["The remaining notes are on the crystal's structure and ground state.", "r²SCAN puts the magnetic metals Cr, Fe and Co too low in energy beside many of their compounds, so one that has been made can seem unstable, most of all where that element is among its competing phases.", "r²SCAN can give a metal moments that are too large, or that the real one lacks, and can choose the wrong order."], "caution": "The crystal's structure or ground state is in some doubt; see the notes after the results.", "values": {"log_moment_slope_with_log_volume": 3.52, "hydrostatic_bulk_modulus_GPa": 76.1}, "structure": {"cell": {"a": 5.406, "c": 23.92}, "sites": [["Y", "3a", 0, 0, 0], ["Y", "6c", 0, 0, 0.2488], ["Y", "6c", 0, 0, 0.4185], ["Fe", "6c", 0, 0, 0.1194], ["B", "18g", 0.332, 0, 0.5]], "relaxed_in": "r²SCAN", "starting_structure": "a guess, made by putting other elements into another crystal's structure, and relaxing or resizing it with learned potentials"}, "ground_state": {"method": "r²SCAN", "program": "dft", "energy_above_hull_meV_per_atom": 2, "magnetic_order": "antiferromagnetic", "kind_of_order_is_decided_in_this_method": false}, "notes_on_the_results": {"notes": ["With 2% less and more volume (steps of 0.02 in ln V), and the shape and atoms relaxed, in the same magnetic order, the pressure changes by +1.55 and −1.50 GPa, which is a bulk modulus of 76.1 GPa. Each 1% of volume changes a by 0.20% and c by 0.60%.", "The integral of the spin density's size, which is 0.38 μB per atom, changes by −7.65% when squeezed and by +6.42% when stretched, so d ln m/d ln V is 3.52.", "The remaining notes are on the crystal's structure and ground state.", "The magnetic order is undecided, since the lowest states are too close to rank with confidence.", "Against the structure on which the magnetic orders were first compared, the lowest one's relaxation strains the crystal by up to 1.3%."]}, "run_times": {"this_property": ["r²SCAN relaxation in a fixed cell, 5 runs (26 atoms, 338 k-points, spin-polarised): from 69 s (2 steps) to 2.2 min (3 steps) on 16 vCPUs (AMD EPYC), summing to 7.9 min."]}}